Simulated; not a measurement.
{"formula": "YCuSeS", "space_group": "P3m1", "property": "piezoelectric response", "method": {"name": "r²SCAN, from the Berry phases and stresses of strained cells, the Born charges and the vibrations at Γ, at 0 K", "program": "dft", "known_error": "In our tests of r²SCAN on three crystals like wurtzite, d₃₃ was 2 to 20% from the measured one, and a soft crystal's coefficients, or those whose electrons' and atoms' parts largely cancel, can be much further off."}, "notes": ["The coefficients are the independent ones of one domain, in Voigt's notation, with x along a and y in the plane of a and b. e is for a held strain, and d for a free crystal. Both change sign in the inverted crystal.", "The remaining notes are on the crystal's structure and ground state.", "r²SCAN puts Cu's and Ag's filled d levels too high, so such a compound's gap is typically 0.6 to 1.1 eV too narrow, and can close."], "structure": {"cell": {"a": 4.033, "c": 6.194}, "sites": [["Y", "1a", 0, 0, 0], ["Cu", "1b", "1/3", "2/3", 0.413], ["Se", "1c", "2/3", "1/3", 0.2867], ["S", "1b", "1/3", "2/3", 0.7812]], "relaxed_in": "r²SCAN", "starting_structure": "a calculated one, made by putting other elements into a structure from the Materials Project or the Crystallography Open Database and relaxing it with the learned potential PET-OMat"}, "values": {"largest_longitudinal_e_C_per_m2": 0.34, "largest_longitudinal_d_pC_per_N": 4.1, "largest_shear_d_pC_per_N": 8.1, "size_of_hydrostatic_d_pC_per_N": 0.9, "largest_longitudinal_g_mV_m_per_N": 30.8, "largest_thickness_coupling_k2_percent": 0.7, "largest_shear_thickness_coupling_k2_percent": 1.2, "largest_clamped_film_e31f_C_per_m2": 0.27, "largest_harvesting_figure_GPa": 0.53, "e_C_per_m2": {"e15": -0.21, "e22": 0.22, "e31": -0.09, "e33": -0.02}, "d_pC_per_N": {"d15": -7.1, "d22": 2.0, "d31": -0.5, "d33": 0.2}, "elastic_constants_GPa": {"C11": 132, "C12": 50.0, "C13": 45.5, "C33": 123, "C44": 24.4, "C14": 8.4}}, "ground_state": {"method": "r²SCAN", "program": "dft", "energy_above_hull_meV_per_atom": 3, "magnetic_order": "none"}, "notes_on_the_results": {"notes": ["The longitudinal e is largest in size along (x, y, z) = (0.00, −0.91, 0.41), at −0.34 C/m². Of that, +0.30 comes from the electrons with the atoms held, and −0.64 from the atoms' shifts, to which the vibration at 227 cm⁻¹ (78% S and 20% Y, by kinetic energy) gives −0.71.", "A plate's most nearly longitudinal thickness vibration has a coupling k² of up to 0.7%, with the plate's normal along (x, y, z) = (0.00, −0.86, 0.51). Along it, the static permittivity with the cell held is 14.9, and the stiffness against stretching is 128 GPa. A shear thickness vibration's k² is up to 1.2%, with the normal along a. Its motion is along (x, y, z) = (0.00, 0.92, 0.39), with an e of 0.29 C/m² in size and a stiffness at zero field of 44.6 GPa. The static permittivity along that normal is 16.5.", "In a film that its substrate holds in the plane, the transverse coefficient e₃₁,f, which is the charge on its faces for a stretch in the plane, is up to 0.27 C/m² in size, with the film's normal along (x, y, z) = (0.00, −0.93, 0.36). With that normal, e₃₁,f is +0.27 C/m² for a stretch along (x, y, z) = (1.00, 0.00, 0.00), against +0.25 for one across that. Of the +0.27, −0.33 comes from the electrons with the atoms held, and +0.60 from the atoms' shifts, to which the vibration at 227 cm⁻¹ (78% S and 20% Y, by kinetic energy) gives +0.47. The harvesting figure e₃₁,f²/ε is up to 0.53 GPa, with the normal along (x, y, z) = (0.00, −0.92, 0.39), where the film's relative permittivity is 15.7.", "In size, the largest longitudinal d is 4.1 pC/N, along (x, y, z) = (0.00, −0.88, 0.47). The largest voltage coefficient g of a plate with electrodes on its faces, which is d over the free crystal's permittivity, both along its normal, is 30.8 mV m/N, along (x, y, z) = (0.00, −0.85, 0.53). The largest shear coefficient of any cut is 8.1 pC/N in size, with the field along a, and the shear in a plane that contains the field. The hydrostatic coefficient, which is the polarisation that an equal pressure on all sides gives, is 0.9 pC/N in size. For a field along the polar axis, in whichever sense gives the larger result, the least of the three principal strain coefficients is −0.2 pC/N. That is no further from zero than its error of 0.8 pC/N, so its sign isn't settled."]}, "run_times": {"this_property": ["r²SCAN DFPT Γ-point phonons, permittivity and Born charges with their ground state (4 atoms, 240 k-points, further k-points of its own for the field's response): 62 s on 4 vCPUs (Intel Xeon).", "r²SCAN single point with Berry-phase polarisation, 5 runs (4 atoms, 144 k-points): 5 to 7 s each on 4 vCPUs (Intel Xeon), summing to 31 s.", "Together these used 6.2 vCPU-minutes."]}}